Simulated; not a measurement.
{"formula": "CsCaNpCl6", "space_group": "P-31c", "property": "relaxed structure and formation energy", "method": {"name": "r²SCAN+U (U = 1 eV on Np)", "program": "dft", "known_error": "On 18 oxides and halides of Np and Pu in our tests, each left out of the fit of its elements' energies, it missed measured formation enthalpies by 0.04 eV per atom on average, but, partly against estimated enthalpies, it put some halides 0.05 to 0.27 too low."}, "notes": ["A learned potential took the relaxation's first steps, and DFT finished it. No distortion of lower symmetry was looked for, except any that an order of spins or orbitals brings, so the crystal may be unstable against one.", "The values with spin–orbit coupling rest on a further run, with no atom moved and the spins started along c. All the others leave it out.", "The hull is built from a list of measured and predicted phases of these elements, in the same method. Most of those were relaxed by a learned potential and then loosely by DFT, which in a few left the potential's cell as it was.", "The energies of the metals with a U, and of O₂, F₂ and Cl₂, each have a shift that is fitted to measured formation enthalpies.", "In our tests on halides, partly against estimated enthalpies, the method favoured trivalent Np too much, by up to 0.25 eV per atom, which bears on the energy above the hull.", "The formation energy is relative to bcc Cs, fcc Ca, Np's fitted energy and Cl₂'s fitted energy.", "Our list of phases has no other structure of this formula, so none was compared.", "The moments on neptunium are the spins alone, without the orbital moment, which opposes the spin and is usually as large or larger. The real moments on neptunium, and their order, may be quite different, or they may vanish.", "Neptunium has no stable isotope, so this crystal is radioactive.", "The formation energy isn't corrected for spin–orbit coupling.", "In our tests on NpO₂ and PuO₂, the gap in r²SCAN+U was 0.9 to 1.4 eV too narrow (against the measured gaps in McCleskey et al., J. Appl. Phys. 113, 013515, 2013).", "With spin–orbit coupling a gap in r²SCAN+U is usually too narrow, so it needn't be nearer the real one than the gap without.", "r²SCAN+U can choose the wrong magnetic order, or give one to a crystal that really has none."], "caution": "Some of these results are doubtful; see the notes after them.", "values": {"formation_energy_eV_per_atom": -2.493, "energy_above_hull_meV_per_atom": 49, "band_gap_eV": 2.91, "gap_is_direct": false, "least_direct_gap_eV": 2.92, "density_g_per_cm3": 3.02, "volume_Å3_per_atom": 38.09, "magnetic_order": "ferromagnetic", "kind_of_order_is_decided_in_this_method": false, "net_moment_μB_per_formula_unit": 4.0, "band_gap_with_spin_orbit_eV": 2.75, "dimensions_of_bonding": 3, "is_polar": false, "nearest_neighbours_Å": {"Ca–Cl": 2.74, "Np–Cl": 2.77, "Cs–Cl": 3.51}, "neighbours": {"Cs": "6 Cl at 3.51 Å [CsCl₆ octahedron, angles 85 to 95°]", "Ca": "6 Cl at 2.74 Å [CaCl₆ octahedron, angles 81 to 96°]", "Np": "6 Cl at 2.77 Å [NpCl₆ octahedron, angles 80 to 96°]", "Cl": "1 Ca at 2.74 Å, 1 Np at 2.77 Å and 1 Cs at 3.51 Å"}, "lowest_mixture_of_other_formulas": [{"formula": "CsCaCl3", "space_group": "Pm-3m", "share_of_atoms": 0.556, "formation_energy_eV_per_atom": -2.609, "structure_is_from": "the Materials Project"}, {"formula": "NpCl3", "space_group": "P6_3/m", "share_of_atoms": 0.444, "formation_energy_eV_per_atom": -2.461, "structure_is_from": "the Materials Project"}], "energy_above_that_mixture_meV_per_atom": 49}, "structure": {"cell": {"a": 7.278, "c": 14.944}, "sites": [["Cs", "2b", 0, 0, 0], ["Ca", "2c", "1/3", "2/3", 0.25], ["Np", "2d", "2/3", "1/3", 0.25], ["Cl", "12i", -0.0028, 0.3742, 0.6476]], "relaxed_in": "r²SCAN+U (U = 1 eV on Np)", "before_relaxation": {"source": "a calculated one from the Alexandria database", "space_group": "P-31c", "cell": {"a": 7.294, "c": 15.061}, "sites": [["Cs", "2b", 0, 0, 0], ["Ca", "2c", "1/3", "2/3", 0.25], ["Np", "2d", "2/3", "1/3", 0.25], ["Cl", "12i", 0.0015, 0.3805, 0.6475]]}}, "notes_on_the_results": {"notes": ["Through its 6 Cl, Ca shares edges with 3 Np. Through its 6 Cl, Np shares edges with 3 Ca. That count leaves out Cs.", "The magnetic order is undecided, since the lowest states are too close to rank with confidence. The spins lie 7.3 Å or more apart and hardly couple, so they would be paramagnetic at all but the lowest temperatures.", "Occupations of the f shells' natural orbitals, out of 1 for each spin, with U = 1 eV on Np: Np, majority 1.00 × 2, 0.99 × 2, 0.04, 0.02 × 2 and minority 0.04, 0.03 × 2, 0.01 × 3, 0.00. These 5f orbitals are found without spin–orbit coupling, which would mix them, so the real states are combinations of them.", "The electrons with a U may settle in several states, and this is the lowest that a search found in this cell.", "The band gap is indirect, from Γ to M. Both edges of the gap belong to the majority spin. The least direct gap within one spin lies at Γ."]}, "run_times": {"relaxation_and_ground_state": ["The learned potential PET-OMat, first guess at the structure, which DFT may not use (18 atoms): 12 s on 4 vCPUs (AMD EPYC).", "r²SCAN+U single point, 8 runs (18 atoms, spin-polarised): from 40 s (12 k-points, light settings) to 3.4 min (32 k-points) on 4 vCPUs (Intel Xeon), summing to 11 min.", "r²SCAN+U single point, 4 runs (36 atoms, spin-polarised, light settings): from 25 s (9 k-points) to 67 s (16 k-points) on 16 vCPUs (Intel Xeon), summing to 2.7 min.", "r²SCAN+U search for the lowest filling of the orbitals, 2 runs (18 atoms, 4 k-points, spin-polarised, light settings): 22 to 59 s each on 4 vCPUs (Intel Xeon).", "r²SCAN+U relaxation, 3 runs (18 atoms, spin-polarised): from 73 s to 2.8 min (both of those: 75 k-points, 2 steps) on 16 vCPUs (Intel Xeon), summing to 6.6 min.", "r²SCAN+U single point with band energies, 3 runs (18 atoms, spin-polarised): from 30 s (12 k-points, bands at 10 k-points) to 81 s (75 k-points, bands at 29 k-points) on 16 vCPUs (Intel Xeon), summing to 2.5 min.", "r²SCAN+U+SOC single point with band energies, 2 runs (18 atoms, 12 k-points): 2.7 min (bands at 10 k-points) and 19 min (with a search for the band edges over many further k-points) on 16 vCPUs (Intel Xeon).", "Together these used 9.8 vCPU-hours."]}}